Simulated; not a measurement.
{"formula": "Cs2PbMnF6", "space_group": "Fm-3m", "property": "effective masses", "method": {"name": "r²SCAN+U without spin–orbit coupling or phonons, as the bare bands' conductivity masses, averaged over each edge's carriers at 300 K", "program": "The DFT code and BoltzTraP2 26.3.1"}, "notes": ["The distance to the next band is the least at one k-point, among the states within 0.1 eV of the edge.", "The masses are averaged over magnetic domains.", "Spin–orbit coupling on its heavy atoms can change the masses markedly.", "The moments are held in their order, which a real crystal may have lost at 300 K. Another order, even of nearly the same energy, can halve or double a heavy mass.", "These masses can depend strongly on the U, and with the same U two codes differed by a quarter in one of our tests. Real carriers in such a crystal may hop as small polarons, which are left out.", "The remaining notes are on the crystal's structure and ground state.", "In our tests on five chlorides and bromides, the gap in r²SCAN with a U was up to 1.5 eV too narrow. We have tested no fluoride, whose gap may be several eV too narrow.", "With spin–orbit coupling a gap in r²SCAN+U is usually too narrow, so it needn't be nearer the real one than the gap without.", "r²SCAN+U can choose the wrong magnetic order, or give one to a crystal that really has none."], "caution": "Some of these results are doubtful; see the notes after them.", "structure": {"cell": {"a": 9.131}, "sites": [["Cs", "8c", 0.25, 0.25, 0.25], ["Pb", "4a", 0, 0, 0], ["Mn", "4b", 0.5, 0.5, 0.5], ["F", "24e", 0.2671, 0, 0]], "relaxed_in": "r²SCAN+U (U = 1.7 eV on Mn)", "starting_structure": "a guess, made by putting other elements into another crystal's structure, and relaxing or resizing it with learned potentials"}, "values": {"electron_mass_mₑ": 2.7, "electron_density_of_states_mass_mₑ": 5.7, "effective_density_of_conduction_states_at_300_K_per_cm3": 3.4e+20, "distance_to_the_next_conduction_band_of_its_spin_eV": 0.05, "hole_mass_mₑ": 3.6, "hole_density_of_states_mass_mₑ": 7.0, "effective_density_of_valence_states_at_300_K_per_cm3": 4.6e+20, "distance_to_the_next_valence_band_of_its_spin_eV": 0.13}, "ground_state": {"method": "r²SCAN+U", "program": "dft", "energy_above_hull_meV_per_atom": 0, "magnetic_order": "antiferromagnetic"}, "notes_on_the_results": {"notes": ["The magnetic cell is twice as large as the crystal's primitive cell. That folds the bands, so the next band can be the same one, brought from another wavevector."], "on_the_method": {"known_error": "We have no test on magnets or on bands as narrow as its holes', whose masses depend strongly on the functional and the U, and whose real carriers often hop as small polarons."}}, "run_times": {"this_property": ["r²SCAN+U single point with band energies, 6 runs (20 atoms, 108 k-points, spin-polarised): from 13 s (bands at 28 k-points) to 72 s (bands at 320 k-points) on 16 vCPUs (Intel Xeon), summing to 3.7 min.", "BoltzTraP2, band interpolation and Boltzmann transport (20 atoms, 12 bands, 261 irreducible k-points): 4 s on 4 vCPUs (AMD EPYC).", "Together these used 60 vCPU-minutes."]}}